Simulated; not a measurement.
{"formula": "C14H12ClNO3", "space_group": "P-1", "property": "band gap", "method": {"name": "HSE06, without phonons or spin–orbit coupling, but for the values that name the coupling", "program": "dft", "known_error": ""}, "notes": ["HSE06's band edges were sought on its k-mesh, at points where the ground state's bands lie at or near their edges, and where its own levels pointed to a narrower gap. So a place that symmetry doesn't fix is usually taken from those bands, and is only rough.", "Coordinates of k are in the reciprocal axes of the conventional cell."], "values": {"band_gap_eV": 3.69, "gap_type": "indirect, but nearly direct", "valence_top_at": "Γ", "conduction_bottom_at": "zone-boundary point k = (0.5, 0, −0.5)", "least_direct_gap_eV": 3.71, "least_direct_gap_at": "near k = (0.18, 0.07, −0.26)", "band_gap_with_spin_orbit_eV": 3.69}, "structure": {"cell": {"a": 7.226, "b": 8.115, "c": 10.443, "alpha": 100.45, "beta": 101.62, "gamma": 90.43}, "sites": [["C", "2i", 0.0162, 0.0606, 0.181], ["C", "2i", 0.1053, 0.1878, 0.1306], ["C", "2i", 0.1015, 0.5639, 0.3441], ["C", "2i", 0.1277, 0.7361, 0.391], ["C", "2i", 0.1302, 0.9642, 0.2648], ["C", "2i", 0.1782, 0.4525, 0.4242], ["C", "2i", 0.1884, 0.9668, 0.8529], ["C", "2i", 0.2051, 0.7364, 0.9728], ["C", "2i", 0.2293, 0.7971, 0.5196], ["C", "2i", 0.2813, 0.515, 0.551], ["C", "2i", 0.2935, 0.8557, 0.9298], ["C", "2i", 0.2997, 0.6141, 0.0501], ["C", "2i", 0.3086, 0.6862, 0.5999], ["C", "2i", 0.339, 0.9895, 0.306], ["H", "2i", 0.0207, 0.5177, 0.2445], ["H", "2i", 0.1021, 0.1668, 0.7342], ["H", "2i", 0.1553, 0.3187, 0.3893], ["H", "2i", 0.2466, 0.9311, 0.5577], ["H", "2i", 0.2553, 0.6248, 0.1452], ["H", "2i", 0.2603, 0.4854, 0.998], ["H", "2i", 0.3899, 0.7313, 0.6994], ["H", "2i", 0.3771, 0.1142, 0.3664], ["H", "2i", 0.3994, 0.8957, 0.3623], ["H", "2i", 0.4026, 0.985, 0.2193], ["H", "2i", 0.4464, 0.8663, 0.9514], ["H", "2i", 0.4522, 0.6355, 0.0687], ["O", "2i", 0.014, 0.7164, 0.9476], ["O", "2i", 0.2722, 0.2265, 0.1477], ["O", "2i", 0.2739, 0.0797, 0.8159], ["N", "2i", 0.0438, 0.8445, 0.306], ["Cl", "2i", 0.3714, 0.3751, 0.6527]], "relaxed_in": "r²SCAN+rVV10", "starting_structure": "a measured one from the Crystallography Open Database"}, "ground_state": {"method": "r²SCAN+rVV10", "program": "dft", "energy_above_hull_meV_per_atom": 246, "band_gap_eV": 2.94, "magnetic_order": "none"}, "notes_on_the_results": {"notes": ["Spin–orbit coupling doesn't change the gap in r²SCAN on this structure, and so is taken not to change HSE06's."]}, "run_times": {"this_property": ["HSE06 single point with band energies (62 atoms, 18 k-points, bands at 7 k-points): 53 s on 32 vCPUs (Intel Xeon).", "r²SCAN single point, 2 runs (62 atoms): 20 s (18 k-points) and 47 s (72 k-points) on 16 vCPUs (Intel Xeon).", "r²SCAN single point with band energies, 2 runs (62 atoms, 18 k-points): 22 s (bands at 81 k-points) and 22 s (bands at 38 k-points) on 16 vCPUs (Intel Xeon).", "r²SCAN+SOC single point with band energies (62 atoms, 18 k-points, with a search for the band edges over many further k-points): 23 s on 16 vCPUs (Intel Xeon).", "Together these used 64 vCPU-minutes.", "Of these, the runs added for a study of the band edges with spin–orbit coupling (methods run: r²SCAN, r²SCAN+SOC) used 36 vCPU-minutes.", "A calculation may also rest on runs that weren't added for it."]}}